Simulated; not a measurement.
{"step": "CHCHCCH* → C2H2* + CHC*", "face": "IrSi(011)", "about": "Part of a network of reactions for the thermal atomic layer deposition of IrSi on itself. The slab was cut from the crystal at rev-vdW-DF2's lattice (a = 5.556, b = 3.295, c = 6.265 Å), and is 7.4 Å thick, with its lowest 50% of atoms held and Si outermost. In rev-vdW-DF2 it had the lowest surface energy, by only 1 to 3%, of 38 endings of 9 low-index faces that aren't polar, each in its smallest cell, at chemical potentials midway between those of the film's equilibria with its two neighbouring solids. In rev-vdW-DF2's tests of this slab with Cl, CO and an adatom, a finer k-mesh than the energies' moved an energy of adsorption by up to 0.03 eV (1.6%), and more held layers by 0.07 eV (4.1%), where the percentages are of those energies' mean size.", "method": "Plane-wave PAW DFT in our DFT code. rev-vdW-DF2 made the structures and vibrations, from starts that learned potentials proposed, and r²SCAN+rVV10, optB88-vdW and RPBE are single points on those structures. optB88-vdW is close kin to rev-vdW-DF2, so their agreement shows little, and RPBE has no dispersion, so it binds large fragments too weakly. A star marks what is adsorbed. Each fragment is alone in its cell on a clean face, where a film that grows is crowded and rough. Energies are electronic, with no zero-point energy unless they say so. The slab is Ir48Si48, with its lowest 48 atoms held, in a cell of 1.57 nm² by 25 Å, with a dipole correction. Its k-mesh is 2×2 shifted for structures and 2×2 shifted for energies, which are extrapolated from a Gaussian smearing of 0.2 eV. Each energy had a search for lower electronic states. rev-vdW-DF2's also tested for a magnet, and the other methods have spin only where it found one. Wavenumbers are with the slab held still, so by the reduced mass the stretch of a bond to one of its atoms is too low, by up to about half where that atom is much the lighter. Reactants and products are each at their lowest found, and apart, from runs that aren't among those timed here. Atoms count as bonded within 1.22 times the sum of their covalent radii plus 0.1 Å, and hollows of different stacking aren't told apart.", "search": "The learned potential PET-MAD began 18 scans and 40 guesses with the bonds half made, and refined the lowest, which it also tried at 24 other places. Another learned potential climbed from 32 copies of the lowest tops. DFT tried 3 of the lowest paths, and a lower one may exist. Moves between sites and conformers are taken to be faster than the step. One calculator jumped between all these structures, which is the likely cause of any warning on its trajectory's energy.", "known_errors": ["Against 15 barriers of small molecules on Ru, Rh, Ir and NiAl, derived from measurements (three are those of functionals that match molecular beams, one of them RPBE), the mean absolute error was 0.41 eV (46% of the mean size) in rev-vdW-DF2, 0.50 (55%) in r²SCAN+rVV10, 0.35 (39%) in optB88-vdW and 0.16 (18%) in RPBE. On average rev-vdW-DF2 put the 7 from the gas 0.56 eV (77%) too low, the 5 splittings on the surface 0.29 eV (31%) too low and the 3 recombinations 0.28 eV (22%) too high. In rev-vdW-DF2, 29 differences between them of over 0.2 eV (0.87 on average) were 58% off, and 86% had the right sign. So rev-vdW-DF2 missed our pass mark (0.2 eV and 25%, with differences under 50% off and 85% right in sign). RPBE met it. Trends between faces are barely tested. No measured case had a halogen, a precursor or a large ligand, or was on Mo or a silicide.", "A random 162 steps were searched again on PET-MAD alone, about three times as hard and from another seed. In rev-vdW-DF2 its top was over 0.1 eV lower (about 14% of a typical barrier) in 24, and that much higher in 11. Only 10 of the lower ones were converged saddles that lead to the products, and those were at most 0.5 eV lower.", "As a test of the program alone, VASP made r²SCAN+rVV10 single points on the same structures for 1099 steps of smaller fragments without spin. Its barriers differed from our DFT code's by a mean 0.004 eV (0.6% of their mean size), and by at most 0.03."], "outcome": "The top is a saddle that was converged on DFT's forces, with a negative curvature along its mode. DFT relaxations from its two sides gave the structures before and after it. Those could stop at 0.05 eV/Å, so either may be a shelf and no true minimum.", "top_above_the_reactants_eV": {"rev-vdW-DF2": 2.29, "r²SCAN+rVV10": 2.32, "optB88-vdW": 2.39, "RPBE": 2.43, "range": "0.14 eV, 6% of their mean size (0.10 eV without RPBE)"}, "reaction_energy_eV": {"rev-vdW-DF2": 0.89, "r²SCAN+rVV10": 0.67, "optB88-vdW": 1.0, "RPBE": 0.98, "range": "0.33 eV, 37% of their mean size (0.33 eV without RPBE)", "signs": "agree"}, "rates": {"about": "By transition-state theory, at kT/h over the highest in free energy of the top and the two sides, with no tunnelling, diffusion or count of equivalent paths. Where two fragments meet, a constant is per site, and is to be multiplied by both coverages. The adsorbate's atoms vibrate harmonically on a rigid slab, with imaginary modes and those under 50 cm⁻¹ raised to that, which understates the entropy of what is loosely bound.", "°C": [200, 300, 400], "forward": {"rev-vdW-DF2_zero_point_change_to_the_top_eV": -0.13, "rev-vdW-DF2_prefactor_over_the_top_at_300_°C_per_s": "1.6e+13", "log10_rate_constant_per_s": {"rev-vdW-DF2": [-9.9, -5.8, -2.9], "r²SCAN+rVV10": [-10.3, -6.1, -3.2], "optB88-vdW": [-11.0, -6.7, -3.6], "RPBE": [-11.5, -7.1, -4.0], "range": [1.6, 1.3, 1.1], "range_without_RPBE": [1.1, 0.9, 0.7]}}, "backward": {"rev-vdW-DF2_zero_point_change_to_the_top_eV": -0.09, "rev-vdW-DF2_prefactor_over_the_top_at_300_°C_per_s": "2.7e+13", "log10_rate_constant_per_s": {"rev-vdW-DF2": [-0.6, 1.9, 3.7], "r²SCAN+rVV10": [-3.4, -0.4, 1.8], "optB88-vdW": [-0.5, 2.0, 3.8], "RPBE": [-1.3, 1.4, 3.2], "range": [2.9, 2.4, 2.0], "range_without_RPBE": [2.9, 2.4, 2.0]}}}, "in_rev-vdW-DF2": {"apart": {"CHCHCCH*": "C to 1 Ir and 1 Si; C to 2 Ir; C to 1 Si", "C2H2*": "C to 1 Ir and 1 Si (×2)", "CHC*": "C to 2 Ir and 1 Si; C to 1 Ir and 1 Si"}, "along_the_path": {"before": {"eV_against_the_top_on_the_structures_mesh": -1.45, "parting_C3–C4_Å": 1.48, "bonded": "C to 1 Ir and 1 Si (×2); C to 2 Ir; C to 1 Ir"}, "top": {"eV_against_the_top_on_the_structures_mesh": 0.0, "parting_C3–C4_Å": 2.21, "bonded": "C to 1 Ir and 1 Si; C to 2 Ir and 1 Si; C to 1 Ir; C to 1 Si"}, "after": {"eV_against_the_top_on_the_structures_mesh": -0.13, "parting_C3–C4_Å": 2.82, "bonded": "C to 1 Ir and 1 Si; C to 2 Ir and 1 Si; C to 1 Ir; C to 1 Si"}}, "at_the_top": {"bonds_to_the_slab_Å": {"C1–Si(s)": [1.93], "C1–Ir(s)": [2.43], "C3–Ir(s)": [1.96, 2.4], "C3–Si(s)": [2.42], "C4–Ir(s)": [2.09], "C6–Si(s)": [1.84]}, "own_bonds_Å": {"C1–H2": 1.09, "C1–C3": 1.35, "C4–H5": 1.1, "C4–C6": 1.37, "C6–H7": 1.09}, "bader_charge_e": -1.62, "bader_charges_e": {"C1": -0.65, "H2": 0.11, "C3": -0.28, "C4": -0.18, "H5": 0.06, "C6": -0.72, "H7": 0.05}, "work_function_eV": {"clean": 4.95, "with_it": 4.62}, "d_band_centre_of_the_bonded_atoms_when_clean_eV": -2.12, "largest_move_of_a_slab_atom_Å": 0.38, "wavenumbers_cm-1": "300i 190 215 270 284 369 459 493 498 641 649 691 854 940 972 1153 1333 1397 2984 3054 3117", "structure_Å": "C1 0.00 0.00 1.47; H2 0.11 0.49 2.44; C3 -1.08 -0.26 0.72; C4 -3.21 0.06 1.22; H5 -3.12 -0.82 1.86; C6 -3.23 1.36 1.67; H7 -2.93 1.69 2.67; Ir(s) 0.20 1.33 -0.54; Si(s) 1.20 -0.91 0.28; Ir(s) -1.38 -1.23 -0.96; Ir(s) -3.95 -0.28 -0.70; Si(s) -3.78 2.24 0.15"}}, "run_times": ["a search for a fragment's poses with the learned potential PET-MAD (103 atoms): 408 s on 16 vCPUs (AMD EPYC).", "a search for a step's saddles with the learned potential PET-MAD (103 atoms): 1,068 s on 16 vCPUs (AMD EPYC).", "rev-vdW-DF2 search for a saddle and its ends in our DFT code, with the learned potential PET-MAD choosing the steps (103 atoms): 949 s on 16 vCPUs (AMD EPYC).", "rev-vdW-DF2 relaxation of a slab in our DFT code (96 atoms): 55 s on 16 vCPUs (AMD EPYC).", "rev-vdW-DF2 single point on a slab in our DFT code, with a search for lower electronic states, 3 runs (96 to 103 atoms): 29 to 273 s each on 16 vCPUs (AMD EPYC).", "r²SCAN+rVV10 single point on a slab in our DFT code, with a search for lower electronic states, 2 runs (96 to 103 atoms): 116 to 155 s each on 16 vCPUs (AMD EPYC).", "optB88-vdW single point on a slab in our DFT code, with a search for lower electronic states, 2 runs (96 to 103 atoms): 31 to 211 s each on 16 vCPUs (AMD EPYC, Intel Xeon).", "RPBE single point on a slab in our DFT code, with a search for lower electronic states, 2 runs (96 to 103 atoms): 21 to 29 s each on 16 vCPUs (AMD EPYC).", "searches for saddles and their ends with a learned potential, and not DFT (103 atoms): 7 s on one shared H100.", "rev-vdW-DF2 force constants of an adsorbate by finite differences in our DFT code, 2 runs (103 atoms): 333 to 728 s each on 16 vCPUs (AMD EPYC, Intel Xeon)."]}